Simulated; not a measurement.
{"film": "amorphous InGaZnO₄", "defect": "an oxygen vacancy", "method": "Plane-wave PAW DFT in VASP 6.6.1, with the potentials In_d, Ga_d_GW, Zn, O and H, at 450 eV, in a periodic amorphous cell of about 72 metal atoms, made self-consistent at the one k-point (¼, ¼, ¼). Each run begins with a rough one in PBEsol, which in a charged cell gives a BRMIX warning, as it starts from neutral atoms. Every run is a single point at a structure that r²SCAN relaxed in our DFT code, in a cell that a learned potential had quenched. A defect's structure is a minimum from a search about one site. It needn't be the lowest there, nor its charge the stable one. The cell has one defect for about 100 O, and a uniform background cancels any charge. Its O are matched to the perfect film's by the least movement, which also names any vacant site, and a distance from the defect is from the nearest of that site and its H. The O K edge is the absorption of X-rays by one O's 1s electron, in the dipole approximation, as the mean of three polarisations. The cell is made self-consistent, without spin, with a whole 1s electron or half of one taken from that O and from the cell, in the meta-GGA r²SCAN or LAK. With that density held, the empty levels are found at four special k-points. A line's energy is its level, plus the cost in total energy of the whole hole in the same functional, plus one constant for each method, which puts crystalline ZnO's highest peak at 537.6 eV, the median of seven published spectra, which span 1.1 eV. Lines are Gaussians, 1 eV wide at half height, and there are no vibrations or excitations of a second electron. Everything is for 528 to 548 eV. The edge is where the cross-section first reaches 0.25 Mb, the mean energy is weighted by it, and a peak is a maximum that stands out by 3% of the highest. An initial-state shift is the depth of r²SCAN's 1s level with no hole, less the mean in the perfect cell. For that, the levels of the half of the atoms that lie furthest from the defect are aligned with the perfect cell's. The O is the hydroxyl's, or at a vacancy the one within 4 Å whose level the vacancy changes most, up or down. It's compared with the O at the same site of the perfect film. A film's spectrum would be the mean over all its O. The initial-state shifts aren't corrected for the charged defect's periodic images or background. In, Ga and Zn count as bonded to O within 2.65, 2.35 and 2.5 Å, and to H within 2.45, 2.2 and 2.25, and H to O within 1.3.", "film's_making": "The film is modelled by 8 cubic, periodic and stoichiometric cells of 168 atoms, with no surface and no hydrogen of their own. A learned potential cooled each from a melt, at 10 K/ps from 1,900 to 700 K, at no pressure. r²SCAN relaxed the cells to zero pressure, though a cube keeps a shear stress of about 1 GPa, and aged them: it put a vacancy (neutral, and +2) or a proton at each O, or a hydride beside each metal atom, relaxed, undid that and relaxed again, and kept any form that was over 0.04 eV lower with no O–O or metal–metal bond. A wider search can still find lower ones. A sputtered or ALD film isn't made so, and its structure may differ.", "known_errors": "At three sites in r²SCAN with a whole hole, a 3×3×3 mesh in place of the four k-points changed the cross-section by 1% on average, and moved the edge and peaks by at most 0.1 eV, though a faint peak can come or go. No larger cell was tried, and no second code has repeated a spectrum.", "lab_check": "Six measured peaks of crystalline β-Ga₂O₃, In₂O₃ and Mg(OH)₂ were compared with our nearest ones. On the scale that we had fixed beforehand, from the highest peaks of ZnO and MgO, r²SCAN's with a whole hole were 1.0 eV off on average, or 30% of the peaks' spacing, which misses our bar of 15%. That matched different peaks of MgO, so after seeing the spectra we set the scale here on ZnO alone. On it the miss is 0.5 eV (15%) with a whole hole in either functional, which is no fresh test. Half a hole does as well on the oxides, but gives no separate first peak in the hydroxide. The heights weren't checked, and we found no measured spectrum of a film like these or of a defect.", "series": "O K edges: oxygen vacancies in amorphous InGaZnO₄", "cell": {"name": "cell 6, site 166", "atoms_with_no_defect": "In24 Ga24 Zn24 O96", "side_Å": 12.75, "film's_density_g/cm³": 5.84}, "charge": "+2", "metals_about_the_vacant_site_in_the_perfect_film": "In2GaZn", "atoms_within_4_Å_of_the_defect_or_described_below,_by_their_numbers_in_this_cell,_xyz_in_Å": "the vacant site: 0.00 0.00 0.00; Ga 24: 0.73 1.59 -1.31; O 108: 1.79 0.08 -1.56; Zn 67: 1.99 -1.29 -0.24; O 94: -0.89 2.19 -0.44; In 12: -1.31 -1.97 -0.49; O 117: -1.10 -1.68 1.56; O 129: 0.65 -2.36 -1.14; O 81: 1.65 -1.51 1.64; O 113: 1.06 1.22 2.46; O 73: -2.84 -0.52 -0.60; In 2: -0.73 0.01 2.95; O 79: 1.72 2.72 -0.18; Zn 57: 1.05 -1.30 -2.95; In 0: -2.85 1.74 -1.09; O 111: -2.15 1.36 2.43; Zn 63: 0.41 -2.93 2.01; O 107: 0.41 2.01 -3.04; Ga 46: 2.42 -0.16 2.82; Zn 56: -1.67 2.99 1.47; O 153: -1.61 -2.12 -2.65; Ga 29: 1.60 2.91 1.89; O 152: 3.63 0.56 1.45", "about_this_form": ["A wider search in r²SCAN has since found a lower form at this site and charge."], "O": "atom 108", "is": "the most changed O within 4 Å", "neighbours_(and_how_many_O_each_metal_has)": "Ga at 1.86 Å (4 O), Zn at 1.91 Å (4 O), Zn at 2.10 Å (5 O), Ga at 2.29 Å (5 O)", "from_the_defect_Å": 2.37, "in_the_perfect_film": "Zn at 1.94 Å (5 O), Ga at 1.95 Å (5 O), Ga at 2.02 Å (5 O), Zn at 2.08 Å (5 O)", "moved_from_there_Å": 0.32, "initial-state_shift_in_r²SCAN_eV": 0.3, "of_which_the_change_from_the_perfect_film_eV": 0.56, "absorption_in_the_perfect_film": {"cross-section_in_Mb_at_every_0.5_eV_from_528_eV": {"r²SCAN, whole hole": "0.00 0.00 0.00 0.00 0.00 0.00 0.02 0.05 0.11 0.20 0.37 0.62 0.96 1.19 1.26 1.05 0.79 0.68 0.54 0.47 0.46 0.52 0.67 0.80 0.86 0.81 0.83 0.88 0.79 0.65 0.55 0.52 0.52 0.48 0.42 0.35 0.32 0.29 0.27 0.26 0.27", "r²SCAN, half a hole": "0.00 0.00 0.00 0.00 0.01 0.02 0.05 0.08 0.13 0.22 0.34 0.54 0.80 1.06 1.26 1.22 1.04 0.80 0.62 0.52 0.50 0.59 0.71 0.81 0.88 0.97 1.08 1.10 1.01 0.88 0.76 0.72 0.70 0.63 0.53 0.46 0.41 0.37 0.33 0.34 0.35", "LAK, whole hole": "0.00 0.00 0.00 0.00 0.00 0.01 0.02 0.06 0.12 0.22 0.40 0.66 0.97 1.14 1.18 0.95 0.73 0.65 0.52 0.45 0.44 0.50 0.64 0.75 0.80 0.77 0.80 0.86 0.78 0.63 0.54 0.52 0.52 0.48 0.41 0.35 0.32 0.29 0.27 0.26 0.27"}, "peaks_in_eV_(and_Mb)": {"r²SCAN, whole hole": "534.9 (1.27), 540.0 (0.86), 541.4 (0.88)", "r²SCAN, half a hole": "535.1 (1.28), 541.3 (1.11)", "LAK, whole hole": "534.8 (1.19), 541.5 (0.86)"}, "edge_eV": {"r²SCAN, whole hole": 532.67, "r²SCAN, half a hole": 532.63, "LAK, whole hole": 532.59}, "mean_energy_eV": {"r²SCAN, whole hole": 539.11, "r²SCAN, half a hole": 539.51, "LAK, whole hole": 539.1}}, "absorption_with_the_defect": {"cross-section_in_Mb_at_every_0.5_eV_from_528_eV": {"r²SCAN, whole hole": "0.00 0.00 0.00 0.00 0.00 0.01 0.05 0.14 0.27 0.41 0.57 0.73 0.90 1.10 1.16 1.07 0.89 0.75 0.64 0.51 0.43 0.44 0.54 0.63 0.61 0.58 0.61 0.66 0.66 0.59 0.51 0.43 0.40 0.43 0.41 0.40 0.41 0.40 0.34 0.31 0.30", "r²SCAN, half a hole": "0.00 0.00 0.00 0.00 0.00 0.02 0.07 0.15 0.27 0.41 0.54 0.65 0.87 1.05 1.16 1.25 1.17 1.03 0.78 0.57 0.49 0.55 0.69 0.73 0.69 0.69 0.77 0.83 0.79 0.73 0.63 0.54 0.53 0.50 0.49 0.52 0.52 0.45 0.39 0.36 0.34", "LAK, whole hole": "0.00 0.00 0.00 0.00 0.00 0.02 0.10 0.20 0.30 0.42 0.57 0.72 0.91 1.10 1.10 0.94 0.78 0.72 0.63 0.49 0.42 0.43 0.53 0.61 0.58 0.55 0.58 0.63 0.63 0.57 0.50 0.42 0.39 0.42 0.40 0.39 0.40 0.39 0.34 0.31 0.30"}, "peaks_in_eV_(and_Mb)": {"r²SCAN, whole hole": "534.9 (1.16), 539.6 (0.63), 541.7 (0.67)", "r²SCAN, half a hole": "535.5 (1.25), 539.4 (0.73), 541.5 (0.83), 545.8 (0.53)", "LAK, whole hole": "534.7 (1.13), 539.6 (0.61), 541.7 (0.64)"}, "edge_eV": {"r²SCAN, whole hole": 531.94, "r²SCAN, half a hole": 531.92, "LAK, whole hole": 531.74}, "mean_energy_eV": {"r²SCAN, whole hole": 538.81, "r²SCAN, half a hole": 539.07, "LAK, whole hole": 538.75}}, "change_from_the_perfect_film_eV": {"edge": {"r²SCAN, whole hole": -0.73, "r²SCAN, half a hole": -0.71, "LAK, whole hole": -0.85}, "mean energy": {"r²SCAN, whole hole": -0.3, "r²SCAN, half a hole": -0.43, "LAK, whole hole": -0.36}}, "run_times": ["r²SCAN ground state, with core levels and field gradients, in VASP, 2 runs (167 to 168 atoms): 497 to 860 s each on 16 vCPUs (AMD EPYC, Intel Xeon).", "r²SCAN single point with a core hole, and its absorption at that density, in VASP, 2 runs (167 to 168 atoms): 1,450 to 2,369 s each on 16 vCPUs (AMD EPYC, Intel Xeon).", "r²SCAN single point with half a core hole, and its absorption at that density, in VASP, 2 runs (167 to 168 atoms): 1,672 to 2,449 s each on 16 vCPUs (Intel Xeon).", "LAK single point with a core hole, and its absorption at that density, in VASP, 2 runs (167 to 168 atoms): 1,570 to 2,831 s each on 16 vCPUs (AMD EPYC).", "LAK ground state, with core levels and field gradients, in VASP, 2 runs (167 to 168 atoms): 847 to 875 s each on 16 vCPUs (AMD EPYC)."]}